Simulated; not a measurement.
{"formula": "BaZnSnS4", "space_group": "Fdd2", "property": "point defect", "of": {"defect": "Zn vacancy", "site": ["Zn", "16b", 0.0723, 0.1253, 0.2143]}, "method": {"name": "HSE06 supercell at one k-point, with the atoms held where r²SCAN+rVV10 left them after a search in PBEsol, and corrected for its size", "program": "VASP 6.6.1, with our DFT code for the band gap and the permittivities, and pydefect 0.10.1 for the correction", "known_error": "This sort of defect wasn't checked systematically, but donors' levels deeper than 0.1 eV were 0.3 eV from measured ones on average, and anion vacancies' 0.5 eV; it binds localised holes less deeply than our study in r²SCAN, by up to 2 eV in the widest gaps."}, "notes": ["Charges from +4 to −2 were calculated, in a supercell of 56 atoms whose images lie 12.4 Å apart. There, at one mean-value k-point, away from Γ, VASP relaxed 51 defect structures with PBEsol, and then, with r²SCAN+rVV10, the best at each charge that the defect held. A relaxation stops, often at its first step in the second functional, once it is predicted to gain under 4 meV more in the first or 8 meV in the second, and that gain is counted. One that runs out of steps may have up to 50 meV left. The size correction (after Kumagai and Oba) uses a static permittivity of 7.5 to 9.1 by axis. Of two sites it is on the one that is lowest at a charge of −2, by 0.15 eV in PBEsol. Its other charges were started only there, and on another site its levels may differ.", "At a charge of 0 or above, the vacancy's holes can bond the anions around it in many ways. So further starting structures brought those anions together, or moved one towards the empty site. The most promising new structures, if any, were also relaxed in r²SCAN+rVV10, and count where it finds them clearly lower. A still lower one isn't ruled out.", "Only the nearest neighbours are listed, so longer bonds may be left out.", "The remaining notes are on the crystal's structure and ground state.", "The gap in r²SCAN+rVV10 is typically 20 to 30% too narrow, by our tests."], "caution": "Some of these results are doubtful; see the notes after them.", "values": {"host_band_gap_eV": 3.42, "stable_charges": null, "transition_levels": [{"charges": "+2/0", "above_valence_band_eV": null, "below_conduction_band_eV": null}, {"charges": "0/-2", "above_valence_band_eV": 1.54, "below_conduction_band_eV": 1.88}]}, "structure": {"cell": {"a": 21.391, "b": 21.868, "c": 12.689}, "sites": [["Ba", "8a", 0, 0, 0.0034], ["Ba", "8a", 0, 0, 0.5], ["Ba", "16b", 0.001, 0.2482, 0.0019], ["Zn", "16b", 0.0723, 0.1253, 0.2143], ["Zn", "16b", 0.1115, 0.1246, 0.7501], ["Sn", "16b", 0.0701, 0.375, 0.2917], ["Sn", "16b", 0.1132, 0.3757, 0.752], ["S", "16b", 0.0277, 0.3759, 0.6327], ["S", "16b", 0.0327, 0.124, 0.8718], ["S", "16b", 0.0457, 0.1261, 0.3886], ["S", "16b", 0.0482, 0.3742, 0.1083], ["S", "16b", 0.1248, 0.4573, 0.3776], ["S", "16b", 0.1263, 0.4569, 0.8791], ["S", "16b", 0.125, 0.0431, 0.1294], ["S", "16b", 0.1245, 0.0432, 0.6266]], "relaxed_in": "r²SCAN+rVV10", "starting_structure": "a measured one from the Crystallography Open Database"}, "ground_state": {"method": "r²SCAN+rVV10", "program": "our DFT code", "energy_above_hull_meV_per_atom": 10, "magnetic_order": "none"}, "notes_on_the_results": {"notes": ["VASP then ran HSE06 on five of the defect's structures and on the perfect cell, with the atoms held. Those are the states that were stable in r²SCAN or might become so, and the hybrid hasn't tested any other charge. The valence-band top is the perfect cell's highest level, moved by r²SCAN's step from its k-point to the true top, and the gap of 3.4 eV is HSE06's by our DFT code. These values leave out spin–orbit coupling, which narrows the ground state's gap by 0.02 eV.", "As the Fermi level rises through the gap, the defect's charge seems to go from +2 to 0, then −2. (+2/0) isn't settled: at a charge of +1, no state was found that holds its electron, but with a calculated band mass of 0.44 free-electron masses that would be bound too tightly for a hydrogen-like model. Whatever that state's energy, the charges +2 and 0 cross 0.95 eV above the valence-band top and 2.47 eV below the conduction-band bottom. The charge of 0 may not be stable at all, since the state at a charge of +1 may lie lower. (0/−2) lies 1.54 eV above the valence-band top and 1.88 eV below the conduction-band bottom. It takes more than one electron at once, but there the charge −1 lies 0.08 eV higher, so near that a negative U isn't shown.", "Counting from the valence-band top, the study from r²SCAN+rVV10's energies, in the same gap, has (+2/0) unsettled at 0.84 eV; (0/−1) unsettled at 1.20 eV; (−1/−2) at 1.66 eV. That study's energy at a charge of −1 isn't plain r²SCAN's, whose self-interaction tends to spread a carrier. The trapped hole's energy is taken from its orbital, as calculated in the same structure without that carrier.", "At a charge of −2, its 4 nearest S (at first 2.28 to 2.39 Å away) move by up to 0.4 Å outwards and 0.1 Å inwards. At a charge of 0, one S atom nearby moves 1.5 Å towards the site, and then has 1 S at 2.11 Å and 1 Sn at 2.51 Å. At a charge of +2, one S atom nearby moves 2.0 Å, into the empty site, and then has 2 S at 2.04 to 2.12 Å.", "With self-interaction taken out, the study in r²SCAN traps a hole 1.66 eV from the valence-band top, at a charge of −1. Methods can differ by half an eV or more on such a carrier, even on one structure.", "The study in r²SCAN has these doubts, which the hybrid hasn't tested. With the Fermi level at the valence-band top, Sn on Zn's site and a distant vacancy of Sn together cost 2.3 eV less, so there this vacancy may turn into such a pair.", "HSE06 often makes so wide a gap too narrow, by a few tenths of an eV or, in the widest, by over 2 eV, so levels may lie further from one edge or both than is given, and one just inside the true gap may be missed."]}, "run_times": {"this_property": ["Our DFT code, r²SCAN single point, 2 runs (56 atoms): 15 s (2×2×2 k-mesh) and 43 s (3×3×3 k-mesh) on 16 vCPUs (AMD EPYC).", "Our DFT code, r²SCAN single point with band energies, 2 runs (56 atoms, 2×2×2 k-mesh): 27 s (bands at 4 k-points) and 60 s (bands at 35 k-points) on 16 vCPUs (AMD EPYC).", "Our DFT code, HSE06 single point with band energies (56 atoms, 4 k-points, bands at 1 k-point): 11 min on 32 vCPUs (Intel Xeon).", "Our DFT code, r²SCAN single point with band energies (56 atoms, 3×3×3 k-mesh, bands at 4 k-points): 83 s on 16 vCPUs (Intel Xeon).", "Our DFT code, r²SCAN DFPT Γ-point phonons, permittivity and Born charges with their ground state (56 atoms, 16 k-points, further k-points of its own for the field's response): 20 min on 16 vCPUs (Intel Xeon).", "pydefect, finite-size charge corrections, 62 runs: 2 to 3 s each on 4 vCPUs (AMD EPYC), summing to 2.4 min.", "Its runs, timed or not, include those on the perfect crystal, and the semilocal search for the defect's structures."]}}